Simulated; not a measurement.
{"property": "adsorption energy", "adsorbate": "aniline", "adsorbate_name": "aniline", "adsorbate_formula": "C6H7N", "surface": "bare CoSi₂(111), ending in a Si–Co–Si trilayer", "series": ["Adsorption of ammonia and the primary amines, RNH2, on bare CoSi₂(111), ending in a Si–Co–Si trilayer, changing the group R", "Adsorption of substituted benzenes on bare CoSi₂(111), ending in a Si–Co–Si trilayer, changing the substituent", "Adsorption of aniline on bare silicides and aluminides, changing the compound"], "definition": "The energy of the slab with one adsorbate, less those of the relaxed clean slab and the free adsorbate, so that a negative one means binding. It has no zero-point, thermal or spin–orbit term.", "method": "Plane-wave PAW DFT, with a dipole correction and Gaussian smearing of 0.2 eV, extrapolated to none. r²SCAN+rVV10 relaxed the slabs at a cutoff of 570 eV with a shifted 3×3 mesh. rev-vdW-DF2 and vdW-DF2 each relaxed the lowest structure and its references again, with no search of its own (so a looser form may be lower in it) and with the slab scaled to its own lattice, at 510 eV (570 for vdW-DF2). The free adsorbate is in a box, at Γ with 0.01 eV of smearing, relaxed from a conformer that the learned potential OrbMol chose. The DFT code's cutoffs are the middle of a smooth edge, and its single points have its search for lower electronic states. The slab's runs have no spin.", "slab": "The slab was cut from the bulk crystal, with 3 Si–Co–Si trilayers. The lowest is held at the bulk's places. Its cell has 54 Si and 27 Co, and one adsorbate on one side, which is 0.91 per nm².", "search": "The learned potential PET-MAD with D3 and another learned potential proposed poses from 240 starts and 64 further moves. DFT took a few steps in 10 trials, and went on to relax 4. The search was for the whole molecule, and didn't look for its reactions, whose products may lie much lower. Starts were put in contact, so a barrier may lie between the gas and a structure here.", "known_errors": "This sort of face wasn't checked against measurements. On others r²SCAN+rVV10 mostly bound small adsorbates too strongly, with mean errors of 23% for atoms, radicals and CO on bare metals, 31% for other molecules there and 41% on bare conducting compounds. Against the RPA on its own structures, on Cu, Ru, Mo and TiN, r²SCAN+rVV10 bound molecules more strongly by 0.42 eV on average (44%, in 38 cases), and atoms and radicals by 0.45 eV (12%, in 17). rev-vdW-DF2 did so by 21% and 13%. In 70 random cases, two searches that were at least as thorough as this one differed by over 0.05 eV in five (by up to 1.2 eV, or about 50%), and in a sixth only one of them found a minimum with the molecule whole. So a lower structure is missed in a few per cent or more. In 25 cases, 1.3 to 2 times the area moved the energy by 0.02 eV on average (1%), and 0.19 at most. On ten metallic faces two more held layers moved CO's and O's energies by 0.06 eV on average (2%), and by 0.13 at most.", "adsorption_energy_eV": {"r²SCAN+rVV10": -1.3, "rev-vdW-DF2": -1.09, "vdW-DF2": -0.65}, "agreement": "The 3 functionals agree on the sign. They span 0.65 eV, or 50% of r²SCAN+rVV10's value.", "log10_of_the_desorption_rate_per_s": {"about": "Only an estimate, which takes the binding energy for the barrier. Its prefactor of 1e16 per second is assumed, and could be off by two or three powers of ten. Each 0.1 eV of error in the energy is about another, and r²SCAN+rVV10 mostly binds too strongly, so the true rate is probably higher, and may lie outside the range. A reaction may come first.", "150 °C": {"r²SCAN+rVV10": 1, "range_over_the_functionals": [1, 8]}, "300 °C": {"r²SCAN+rVV10": 5, "range_over_the_functionals": [5, 10]}}, "in_r²SCAN+rVV10": {"geometry": {"about": "A bond here is a distance within 0.4 Å of the sum of two covalent radii, or 0.3 Å with H.", "binding": "Its N is bonded to 1 Si of the surface.", "bonds_to_the_surface": {"adsorbate N (which had bonds to 1 C and 2 H) to surface Si": {"ang": [1.99], "bond_index_ICOBI": [0.49]}}, "height_of_its_lowest_N_over_the_outermost_Si_ang": 1.9, "its_most_changed_bonds_free_and_adsorbed_ang": {"C–N": [[1.39, 1.453]], "N–H": [[1.007, 1.021], [1.007, 1.021]], "C–C": [[1.399, 1.387], [1.399, 1.388], [1.386, 1.39], [1.386, 1.39]]}, "angles_free_and_adsorbed_deg": {"at its bonded N": [[112.3, 115.4, 115.4], [106.9, 111.5, 111.5]]}, "largest_move_in_the_slab_but_for_H_ang": {"Co": 0.12}, "shortest_distance_to_its_periodic_images_ang": 6.5}, "parts_of_the_energy_eV": {"straining_the_slab": 0.07, "straining_the_adsorbate": 0.08, "joining_the_two_in_those_shapes": -1.45}, "rVV10's_term_within_the_whole_eV": -0.44, "bader_charges_e": {"net_on_the_adsorbate's_atoms": 0.0, "at_its_closest_bonds_before_and_after": {"adsorbate N (which had bonds to 1 C and 2 H)": [-1.15, -1.3], "surface Si": [0.41, 0.8]}}, "dipole_of_the_free_adsorbate_debye": 1.7, "work_function_clean_and_covered_eV": [5.33, 4.11], "other_relaxed_structures": [{"binding": "Its C is near enough to the surface's Si for a long or partial bond.", "closest_bonds": ["adsorbate C (which had bonds to 2 C and 1 H) to surface Si, 2.34 Å"], "energy_from_the_same_zero_eV": -0.95}], "structure": {"about": "In Å, from the slab's nearest atom, with z along the outward normal.", "cell_ang": [[11.259, 0.0, 0.0], [-5.629, 9.75, 0.0], [0.0, 0.0, 29.0]], "adsorbate": ["N -0.01 -0.16 1.98", "C -0.01 1.07 2.75", "C -1.22 1.67 3.08", "C -1.21 2.89 3.75", "C 0.00 3.50 4.08", "C 1.20 2.88 3.75", "C 1.20 1.67 3.08", "H -0.84 -0.73 2.19", "H 0.81 -0.73 2.20", "H -2.15 1.20 2.80", "H -2.15 3.37 3.99", "H 0.00 4.45 4.59", "H 2.14 3.36 4.00", "H 2.14 1.19 2.80"], "nearest_atoms_of_the_slab": ["Si 0.00 0.00 0.00", "Co 0.00 -2.19 -0.63", "Si -3.75 0.01 0.08", "Si 3.75 0.01 0.09", "Si -1.88 3.24 0.06", "Si 1.88 3.24 0.07", "Si -1.86 -3.26 0.11", "Si 1.86 -3.26 0.10", "Co 1.89 1.08 -0.65", "Co -1.88 1.08 -0.66", "Si -1.89 -1.11 -1.33", "Si 1.90 -1.11 -1.32"]}}, "as_the_other_functionals_relaxed_it": {"rev-vdW-DF2": {"lattice_longer_by_percent": 0.8, "bond_from_its_N_to_Si_ang": 2.03}, "vdW-DF2": {"lattice_longer_by_percent": 3.1, "bond_from_its_N_to_Si_ang": 2.19}}, "orbital_levels_from_the_vacuum_eV": {"about": "An empty level within 1.2 eV of the vacuum is left out.", "r²SCAN+rVV10": {"free_adsorbate": {"highest_filled": -5.13}}}, "runs_below": "They are those on the slab with its adsorbate, and any that ran out of memory. The references' had like inputs, and are left out with their warnings. The first steps were stopped after six on purpose, which the DFT code can call a failure.", "run_times": ["relaxations with a learned potential, and not DFT (95 atoms): 27 s on one shared H100.", "search for poses with the learned potential PET-MAD-S 1.6.0 and D3 (95 atoms): 1,880 s on 16 vCPUs (AMD EPYC).", "r²SCAN+rVV10 first steps from several poses in the DFT code, 3 runs (95 atoms): 584 to 1,251 s each on 8 vCPUs (AMD EPYC).", "r²SCAN+rVV10 relaxation, 4 runs (95 atoms): 1,010 to 2,321 s each on 8 vCPUs (AMD EPYC, Intel Xeon).", "r²SCAN+rVV10 single point, 2 runs (95 atoms): 598 to 1,858 s each on 8 vCPUs (Intel Xeon).", "rev-vdW-DF2 relaxation (95 atoms): 3,819 s on 8 vCPUs (Intel Xeon).", "rev-vdW-DF2 single point (95 atoms): 109 s on 8 vCPUs (Intel Xeon).", "vdW-DF2 relaxation (95 atoms): 3,076 s on 8 vCPUs (Intel Xeon).", "vdW-DF2 single point (95 atoms): 358 s on 8 vCPUs (Intel Xeon)."]}